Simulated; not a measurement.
{"subject": "A step of wet etching: the Si–O bond of SiF–O at a corner of the cube Si₈O₁₂, whose other corners bear H, attacked in water by F⁻, with 3 further water molecules", "context": "The cluster is a free molecule that stands for one site of SiO₂, with no lattice to hold it. The etchant is met in ammonium fluoride and buffered HF. Clusters and etchants are crossed systematically, so this needn't be a workable etch, and one step's rate isn't a film's etch rate.", "cluster_smiles": "F[Si:1]12O[SiH]3O[SiH]4O[SiH]5O[SiH](O3)O[SiH](O[SiH](O5)O[SiH](O4)O1)[O:2]2", "etchant_smiles": "[F-:3]", "numbered_atoms": "1 is the centre, 2 leaves it, and 3 or an atom like it attacks. Protons on N, O, S and halogens are free to move, so the names are of the starting forms.", "total_charge": -1, "method": {"search": "A learned potential (OrbMol-v2), with a correction for the solvent that we fitted to DFT, searched at random for the complexes, intermediates and saddles, with protons passing directly or by way of the other molecules. It kept only paths on which the named etchant breaks the named bond, though a water may bind the centre too, and which leave the cluster's other bonds whole. So an attack by another of the molecules, on another bond or on a capping group may be faster. Most of that search ran on a quicker network that we taught to copy the potential, which then refined the lowest. All structures are closed shells, so no path by way of radicals, or of the solid's own electrons and holes, was searched.", "structures_and_vibrations": "B3LYP-D4 in PySCF, in a C-PCM continuum of water with SMD's radii (but at least 2 Å for metals), then converged the lowest candidates, followed each saddle downhill to both its ends by relaxations in short steps, and gave the vibrations, by differences of its forces. Its basis is def2-SVP on H to F, and def2-TZVP on heavier atoms without the main groups' f functions, with diffuse functions on N, chalcogens and halogens. Every structure, vibration and energy here is from DFT or beyond. ", "energies": "Final energies are single points by PySCF, in the def2-TZVPD basis with density fitting, in SMD's continuum of water at 25 °C, with SMD18's radii for Br and I and at least 2 Å for each metal. Elements past Kr have def2's scalar-relativistic core potentials, and there is no other relativity, no spin–orbit coupling and no counterpoise correction. The second continuum is C-PCM, with 1.2 times the van der Waals radii (1.32 Å for H, and at least 2.4 Å for metals) and no surface tensions. The values in a vacuum are on the same structures. There most ions with two or more negative charges don't bind their last electrons, which only the basis holds in.", "charges_and_bond_orders": "Charges, Wiberg's bond orders (both in intrinsic atomic orbitals) and frontier levels are ωB97M-V's in SMD. Atoms are numbered by their lines in that point's own structure, and angles are in degrees.", "free_energies": "A free energy adds to each method's energy the zero-point and thermal terms of a rigid rotor and harmonic oscillator, with Grimme's free-rotor entropy for soft modes, at 1 mol/L. Each state is the lowest arrangement that was found for it, with no symmetry number or entropy of conformers, so values are for one bond. Changes of conformer and of hydrogen bonds, the moves of protons away from an intermediate's centre or within the reactants' and products' complexes, and a metal's uptake of water are all taken to be fast.", "barriers_and_rates": "The barrier is the largest rise in free energy along the path, from the separate reactants, their complex, or any intermediate that is reached before that rise's top. B3LYP-D4, with estimated thermal terms, judges which minima off the path are so reached. But where such a minimum seemed deep enough to raise the barrier, and its way in lay within about 30 kJ/mol of that top, ωB97M-V at 25 °C settles it for all methods. Every method's barrier is along the path that is lowest by ωB97M-V, which needn't be its own lowest. Rates are Eyring's, with no tunnelling or recrossing. The continuum is that of pure water at 25 °C at every temperature, which is a rough stand-in for a hot or concentrated bath, and its own entropy is counted in the energy. Bringing molecules together costs a gas's entropy here, so a barrier from the separate reactants probably grows too fast with temperature, by roughly 15 kJ/mol in 100 K, and these rates give no reliable activation energy."}, "known_errors": "These calculations missed their check against measurements, in every method. On 31 measured rates of molecules in water, ωB97M-V's barriers are 13 kJ/mol (17%) off on average, which is over a hundredfold in rate. It orders 49 of 53 clearly different pairs of molecules' rates rightly, but its differences are about as far off as the measured ones are large. Against 19 etch rates of Si, Ge and their compounds, each taken as one site's barrier, it's 27 kJ/mol (30%) off, and orders only 16 of 21 clear pairs rightly, so it doesn't predict selectivities. Its 22 activation energies are 30 kJ/mol (51%) too low on average. No molecule tested an oxidation, fluoride's attack on Si, or any bond of Si or Ge but Si–O, and nothing tested HfO₂, ZrO₂, a low-k film or any III–V compound but AlN. For Si–O bonds, ωB97M-V's barriers are 13 kJ/mol (19%) too high on average for four methylsiloxanes with H₃O⁺ and OH⁻, but 30 (30%) too low against six etch rates of silica. In our own tests, three new searches in place of the one, with an earlier and less thorough way of following them up, moved 102 barriers by 4 kJ/mol (6%) on average, 13 of them by over 10, and by at most 26. Converging and vibrating the structures again in a triple-zeta basis on every atom moved 21 smaller cases' barriers by 1.2 kJ/mol (1.4%) on average, and by at most 4. The forces leave out the grid's response. Adding it, on a finer grid, moved 34 structures' free energies by 0.3 kJ/mol on average (0.4% of a typical barrier), and by at most 3.", "separate_reactants": {"about": "The zero of every level is the cluster alone at 1 mol/L, and the etchant together with its waters at 1 mol/L, each in the continuum.", "cluster": {"centre": "Si2", "centre's_charge": 2.03, "centre's_neighbours": [{"atoms": "Si2–O21", "group": "O(Si), which leaves", "length_ang": 1.613, "bond_order": 0.74, "charge": -1.01, "hydrogen_bonds_accepted": 0}, {"atoms": "Si2–F1", "group": "F", "length_ang": 1.592, "bond_order": 0.66, "charge": -0.57, "hydrogen_bonds_accepted": 0, "angle_from_the_leaving_atom": 108}, {"atoms": "Si2–O3", "group": "O(Si)", "length_ang": 1.613, "bond_order": 0.74, "charge": -1.01, "hydrogen_bonds_accepted": 0, "angle_from_the_leaving_atom": 111}, {"atoms": "Si2–O20", "group": "O(Si)", "length_ang": 1.613, "bond_order": 0.74, "charge": -1.01, "hydrogen_bonds_accepted": 0, "angle_from_the_leaving_atom": 111}], "highest_filled_eV": -11.425, "lowest_empty_eV": 0.795}, "etchant_with_its_waters": {"molecules": "F⁻ + 3 H₂O", "highest_filled_eV": -11.043, "imaginary_modes_counted_as_real_per_cm": ["44i"]}}, "mechanism": "associative: the centre takes a new group, and the bond breaks afterwards", "lowest_path_found": [{"point": "the reactants' complex", "molecules": "Si₈H₇O₁₂F + F⁻ + 3 H₂O", "free_energy_at_25_C_kJ_per_mol": {"ωB97M-V": 36.8, "PBE0-D3(BJ)": 37.4, "r²SCAN-D4": 33.4, "LC-ωPBE-D3(BJ)": 38.3, "ωB97M-V in C-PCM": 41.5}, "energy_without_thermal_terms_by_ωB97M-V_kJ_per_mol": -25.0, "centre": "Si2", "centre's_charge": 2.01, "centre's_neighbours": [{"atoms": "Si2–O21", "group": "O(Si), which leaves", "length_ang": 1.614, "bond_order": 0.73, "charge": -1.01, "hydrogen_bonds_accepted": 0}, {"atoms": "Si2–F1", "group": "F", "length_ang": 1.591, "bond_order": 0.66, "charge": -0.56, "hydrogen_bonds_accepted": 0, "angle_from_the_leaving_atom": 108}, {"atoms": "Si2–O3", "group": "O(Si)", "length_ang": 1.612, "bond_order": 0.74, "charge": -1.01, "hydrogen_bonds_accepted": 0, "angle_from_the_leaving_atom": 111}, {"atoms": "Si2–O20", "group": "O(Si)", "length_ang": 1.615, "bond_order": 0.73, "charge": -1.0, "hydrogen_bonds_accepted": 0, "angle_from_the_leaving_atom": 111}]}, {"point": "saddle 1", "what": "Between the two ends of its descents, Si2–F22 forms.", "unstable_mode_per_cm": "166i", "that_mode_mostly_changes": ["Si2–F22"], "free_energy_at_25_C_kJ_per_mol": {"ωB97M-V": 39.2, "PBE0-D3(BJ)": 47.5, "r²SCAN-D4": 37.5, "LC-ωPBE-D3(BJ)": 45.5, "ωB97M-V in C-PCM": 44.1}, "energy_without_thermal_terms_by_ωB97M-V_kJ_per_mol": -23.8, "centre": "Si2", "centre's_charge": 1.98, "centre's_neighbours": [{"atoms": "Si2–O21", "group": "O(Si), which leaves", "length_ang": 1.619, "bond_order": 0.71, "charge": -1.0, "hydrogen_bonds_accepted": 0}, {"atoms": "Si2–F1", "group": "F", "length_ang": 1.6, "bond_order": 0.64, "charge": -0.57, "hydrogen_bonds_accepted": 0, "angle_from_the_leaving_atom": 115}, {"atoms": "Si2–O3", "group": "O(Si)", "length_ang": 1.66, "bond_order": 0.66, "charge": -1.01, "hydrogen_bonds_accepted": 0, "angle_from_the_leaving_atom": 102}, {"atoms": "Si2–O20", "group": "O(Si)", "length_ang": 1.62, "bond_order": 0.71, "charge": -1.0, "hydrogen_bonds_accepted": 0, "angle_from_the_leaving_atom": 119}, {"atoms": "Si2–F22", "group": "F", "length_ang": 2.302, "bond_order": 0.18, "charge": -0.62, "hydrogen_bonds_accepted": 3, "angle_from_the_leaving_atom": 80}]}, {"point": "intermediate 1", "what": "an adduct", "molecules": "Si₈H₇O₁₂F₂⁻ + 3 H₂O", "free_energy_at_25_C_kJ_per_mol": {"ωB97M-V": 17.1, "PBE0-D3(BJ)": 25.8, "r²SCAN-D4": 16.0, "LC-ωPBE-D3(BJ)": 26.2, "ωB97M-V in C-PCM": 17.3}, "energy_without_thermal_terms_by_ωB97M-V_kJ_per_mol": -58.1, "centre": "Si2", "centre's_charge": 1.96, "centre's_neighbours": [{"atoms": "Si2–O21", "group": "O(Si), which leaves", "length_ang": 1.658, "bond_order": 0.66, "charge": -1.01, "hydrogen_bonds_accepted": 0}, {"atoms": "Si2–F1", "group": "F", "length_ang": 1.639, "bond_order": 0.6, "charge": -0.6, "hydrogen_bonds_accepted": 0, "angle_from_the_leaving_atom": 119}, {"atoms": "Si2–O3", "group": "O(Si)", "length_ang": 1.66, "bond_order": 0.66, "charge": -1.01, "hydrogen_bonds_accepted": 0, "angle_from_the_leaving_atom": 120}, {"atoms": "Si2–O20", "group": "O(Si)", "length_ang": 1.72, "bond_order": 0.58, "charge": -1.02, "hydrogen_bonds_accepted": 0, "angle_from_the_leaving_atom": 94}, {"atoms": "Si2–F22", "group": "F", "length_ang": 1.77, "bond_order": 0.45, "charge": -0.6, "hydrogen_bonds_accepted": 2, "angle_from_the_leaving_atom": 89}]}, {"point": "saddle 2", "what": "Between the two ends of its descents, Si2–O21 breaks.", "unstable_mode_per_cm": "52i", "that_mode_mostly_changes": ["Si2–O21"], "free_energy_at_25_C_kJ_per_mol": {"PBE0-D3(BJ)": 71.4, "r²SCAN-D4": 58.3, "LC-ωPBE-D3(BJ)": 78.7, "ωB97M-V in C-PCM": 64.0}, "energy_without_thermal_terms_by_ωB97M-V_kJ_per_mol": -4.5, "centre": "Si2", "centre's_charge": 2.04, "centre's_neighbours": [{"atoms": "Si2–O21", "group": "O(Si), which leaves", "length_ang": 2.627, "bond_order": 0.12, "charge": -1.04, "hydrogen_bonds_accepted": 2}, {"atoms": "Si2–F1", "group": "F", "length_ang": 1.588, "bond_order": 0.66, "charge": -0.56, "hydrogen_bonds_accepted": 0, "angle_from_the_leaving_atom": 74}, {"atoms": "Si2–O3", "group": "O(Si)", "length_ang": 1.606, "bond_order": 0.74, "charge": -1.01, "hydrogen_bonds_accepted": 0, "angle_from_the_leaving_atom": 80}, {"atoms": "Si2–O20", "group": "O(Si)", "length_ang": 1.608, "bond_order": 0.74, "charge": -1.01, "hydrogen_bonds_accepted": 0, "angle_from_the_leaving_atom": 81}, {"atoms": "Si2–F22", "group": "F", "length_ang": 1.623, "bond_order": 0.61, "charge": -0.59, "hydrogen_bonds_accepted": 0, "angle_from_the_leaving_atom": 173}]}, {"point": "the products' complex", "molecules": "Si₈H₉O₁₃F₂⁻ + 2 H₂O", "free_energy_at_25_C_kJ_per_mol": {"ωB97M-V": 2.9, "PBE0-D3(BJ)": 13.4, "r²SCAN-D4": 1.4, "LC-ωPBE-D3(BJ)": 14.1, "ωB97M-V in C-PCM": 1.3}, "energy_without_thermal_terms_by_ωB97M-V_kJ_per_mol": -72.9, "centre": "Si2", "centre's_charge": 1.95, "centre's_neighbours": [{"atoms": "Si2–O21", "group": "OH(Si), which leaves", "length_ang": 3.872, "bond_order": 0, "charge": -0.91, "hydrogen_bonds_accepted": 1}, {"atoms": "Si2–F1", "group": "F", "length_ang": 1.723, "bond_order": 0.49, "charge": -0.64, "hydrogen_bonds_accepted": 0}, {"atoms": "Si2–O3", "group": "O(Si)", "length_ang": 1.665, "bond_order": 0.66, "charge": -1.01, "hydrogen_bonds_accepted": 0}, {"atoms": "Si2–O20", "group": "O(Si)", "length_ang": 1.666, "bond_order": 0.65, "charge": -1.01, "hydrogen_bonds_accepted": 0}, {"atoms": "Si2–F22", "group": "F", "length_ang": 1.732, "bond_order": 0.46, "charge": -0.61, "hydrogen_bonds_accepted": 1}, {"atoms": "Si2–O24", "group": "OH", "length_ang": 1.677, "bond_order": 0.71, "charge": -0.87, "hydrogen_bonds_accepted": 1}]}], "barrier": {"at_25_C_kJ_per_mol": {"PBE0-D3(BJ)": 71.4, "r²SCAN-D4": 58.3, "LC-ωPBE-D3(BJ)": 78.7, "ωB97M-V in C-PCM": 64.0}, "range_over_the_methods_kJ_per_mol": 20.4, "that_range_as_percent_of_ωB97M-V's_barrier": 31, "by_ωB97M-V_it_runs": "from the separate reactants to saddle 2", "its_parts_by_ωB97M-V_kJ_per_mol": {"energy_in_a_vacuum": -76.6, "the_continuum": 72.1, "zero_point_energy": 9.6, "thermal_enthalpy": -2.5, "minus_T_times_entropy": 63.4}, "the_same_rise_by_the_structures'_B3LYP-D4_kJ_per_mol": 71.7}, "rates": [{"celsius": 25, "log10_of_the_rate_per_second_with_1_mol_per_L_of_etchant": {"ωB97M-V": 1.2, "PBE0-D3(BJ)": 0.3, "r²SCAN-D4": 2.6, "LC-ωPBE-D3(BJ)": -1.0, "ωB97M-V in C-PCM": 1.6}, "log10_of_the_dilute_rate_constant_from_the_separate_reactants_by_ωB97M-V_L_per_mol_s": 1.2}, {"celsius": 80, "barrier_by_ωB97M-V_kJ_per_mol": 77.5, "log10_of_the_rate_per_second_with_1_mol_per_L_of_etchant": {"ωB97M-V": 1.4, "PBE0-D3(BJ)": 0.6, "r²SCAN-D4": 2.5, "LC-ωPBE-D3(BJ)": -0.5, "ωB97M-V in C-PCM": 1.7}}], "net_reaction": {"about": "That bond's reaction with the neutral reagent, between separate molecules in the continuum with no explicit water, each at 1 mol/L but for water, which is pure. Against eight measured equilibria, ωB97M-V's net reactions are 28 kJ/mol (109%) too favourable for the four in which HF replaces a borate's OH, and 6 (47%) off on average for the rest. Against the NBS tables (Wagman et al., J. Phys. Chem. Ref. Data 11, Suppl. 2, 1982), ωB97M-V in SMD hydrates a lone HF 14 kJ/mol (43%) too weakly, and a water 4 kJ/mol (16%) too strongly, which by itself makes the side with HF too high.", "smiles": "F + F[Si]12O[SiH]3O[SiH]4O[SiH]5O[SiH](O3)O[SiH](O[SiH](O5)O[SiH](O4)O1)O2 >> O[SiH]1O[SiH]2O[SiH]3O[SiH](O1)O[SiH]1O[SiH](O3)O[SiH](O2)O[Si](F)(F)O1", "free_energy_at_25_C_kJ_per_mol": {"ωB97M-V": 0.3, "PBE0-D3(BJ)": 0.3, "r²SCAN-D4": -5.8, "LC-ωPBE-D3(BJ)": 4.7, "ωB97M-V in C-PCM": 3.7}, "energy_without_thermal_terms_by_ωB97M-V_kJ_per_mol": -32.9}, "starts_in_the_search": 12946, "series": ["SiF with three bridges to a siloxane cage, in which what changes is the cage", "SiF–O at a corner of the cube Si₈O₁₂, whose other corners bear H with each etchant"], "structures_ang": {"the separate cluster": ["F 2.967 1.187 -2.805", "Si 1.857 0.744 -1.755", "O 2.421 1.048 -0.274", "Si 2.157 0.998 1.343", "O 1.902 -0.551 1.775", "Si 1.023 -1.920 1.645", "O -0.522 -1.598 2.054", "Si -1.900 -0.762 1.796", "O -1.592 0.832 1.956", "Si -0.767 2.156 1.484", "O 0.831 1.881 1.676", "O -1.067 2.435 -0.096", "Si -1.033 1.926 -1.643", "O -1.895 0.550 -1.776", "Si -2.157 -0.998 -1.330", "O -2.419 -1.051 0.277", "O -0.831 -1.882 -1.683", "Si 0.759 -2.168 -1.483", "O 1.067 -2.430 0.095", "O 1.586 -0.833 -1.956", "O 0.522 1.602 -2.049", "H 3.316 1.538 2.045", "H 1.571 -2.949 2.523", "H -2.918 -1.173 2.758", "H -1.174 3.310 2.280", "H -1.569 2.953 -2.529", "H -3.313 -1.531 -2.044", "H 1.178 -3.313 -2.282"], "the reactants' complex": ["F -0.230 0.002 3.459", "Si -0.333 0.335 1.906", "O -1.101 1.744 1.750", "Si -1.698 2.913 0.769", "O -0.467 3.525 -0.106", "Si 0.738 3.282 -1.179", "O 0.108 2.683 -2.558", "Si -0.716 1.507 -3.331", "O -2.208 1.392 -2.683", "Si -3.151 1.132 -1.379", "O -2.789 2.235 -0.232", "O -2.844 -0.360 -0.792", "Si -1.794 -1.451 -0.197", "O -0.579 -1.673 -1.255", "Si 0.651 -1.070 -2.141", "O 0.065 0.091 -3.126", "O 1.749 -0.399 -1.136", "Si 2.113 0.705 0.003", "O 1.787 2.197 -0.559", "O 1.168 0.430 1.318", "O -1.165 -0.853 1.198", "F 1.507 -3.094 2.085", "O -0.883 -3.435 2.997", "O 3.015 -1.329 3.222", "O 2.384 -3.471 -0.315", "H -2.322 3.958 1.572", "H 1.425 4.542 -1.446", "H -0.815 1.822 -4.753", "H -4.559 1.243 -1.748", "H -2.472 -2.712 0.077", "H 1.270 -2.123 -2.938", "H 3.516 0.599 0.385", "H 0.037 -3.291 2.634", "H -1.370 -2.642 2.733", "H 2.664 -0.475 2.932", "H 2.421 -2.000 2.780", "H 2.037 -3.305 0.608", "H 2.842 -2.653 -0.554"], "saddle 1": ["F 2.148 -0.454 2.684", "Si 1.269 -0.327 1.353", "O 2.234 -1.224 0.344", "Si 2.405 -1.847 -1.138", "O 1.121 -2.792 -1.503", "Si -0.462 -2.983 -1.830", "O -0.885 -1.976 -3.044", "Si -1.031 -0.447 -3.591", "O 0.453 0.216 -3.717", "Si 1.854 0.647 -2.998", "O 2.491 -0.648 -2.247", "O 1.545 1.815 -1.900", "Si 0.790 2.167 -0.495", "O -0.817 1.999 -0.709", "Si -2.104 1.058 -1.042", "O -1.918 0.419 -2.532", "O -2.188 -0.154 0.046", "Si -1.555 -1.513 0.687", "O -1.339 -2.609 -0.505", "O -0.111 -1.175 1.344", "O 1.293 1.129 0.645", "F 0.047 0.883 2.883", "O -2.265 2.073 2.436", "O 1.393 3.090 3.368", "O -0.901 -0.860 4.609", "H 3.625 -2.650 -1.208", "H -0.730 -4.364 -2.223", "H -1.683 -0.451 -4.898", "H 2.785 1.152 -4.003", "H 1.102 3.540 -0.108", "H -3.328 1.851 -0.995", "H -2.461 -2.059 1.692", "H -1.403 1.602 2.559", "H -2.874 1.389 2.125", "H 0.899 2.252 3.174", "H 2.021 3.177 2.638", "H -0.535 -0.215 3.951", "H -0.886 -1.711 4.148"], "intermediate 1": ["F 1.349 1.891 -3.067", "Si 0.882 1.091 -1.715", "O 1.956 0.118 -0.906", "Si 2.214 -1.098 0.118", "O 1.831 -2.534 -0.571", "Si 0.632 -3.497 -1.110", "O -0.463 -3.705 0.087", "Si -1.699 -3.078 0.943", "O -1.128 -1.918 1.940", "Si -0.149 -0.633 2.168", "O 1.278 -0.915 1.447", "O -0.843 0.695 1.513", "Si -1.622 1.290 0.194", "O -2.805 0.239 -0.222", "Si -3.123 -1.135 -1.044", "O -2.779 -2.410 -0.080", "O -2.198 -1.200 -2.379", "Si -0.697 -1.409 -3.018", "O -0.098 -2.807 -2.389", "O 0.268 -0.184 -2.692", "O -0.585 1.443 -1.027", "F 1.578 2.464 -0.841", "O 0.244 4.574 0.403", "O 2.726 2.123 1.626", "O 0.460 3.127 2.853", "H 3.621 -1.140 0.516", "H 1.182 -4.798 -1.489", "H -2.343 -4.130 1.726", "H 0.048 -0.412 3.599", "H -2.238 2.566 0.550", "H -4.537 -1.176 -1.411", "H -0.855 -1.603 -4.463", "H 0.234 4.173 1.299", "H 0.663 3.882 -0.143", "H 2.402 2.202 0.704", "H 3.476 2.734 1.680", "H -0.187 2.418 2.702", "H 1.303 2.754 2.499"], "saddle 2": ["F -3.006 -0.005 1.287", "Si -2.162 -0.699 0.135", "O -0.999 -1.677 0.655", "Si 0.202 -2.729 0.310", "O 0.258 -2.927 -1.308", "Si 0.421 -2.321 -2.813", "O 1.885 -1.623 -2.958", "Si 2.989 -0.565 -2.382", "O 3.289 -0.912 -0.819", "Si 2.732 -0.936 0.719", "O 1.609 -2.120 0.843", "O 2.080 0.494 1.090", "Si 0.876 1.624 0.939", "O 1.009 2.213 -0.605", "Si 1.187 2.007 -2.196", "O 2.393 0.946 -2.502", "O -0.197 1.408 -2.837", "Si -1.349 0.273 -2.692", "O -0.736 -1.195 -3.054", "O -1.851 0.239 -1.134", "O -0.558 1.044 1.273", "F -3.280 -1.727 -0.435", "O -2.669 1.509 4.395", "O -0.618 -0.249 3.593", "O -2.392 2.852 1.928", "H -0.055 -4.011 0.962", "H 0.279 -3.392 -3.795", "H 4.221 -0.675 -3.159", "H 3.842 -1.245 1.620", "H 1.282 2.745 1.812", "H 1.494 3.278 -2.851", "H -2.463 0.580 -3.584", "H -1.985 0.827 4.216", "H -2.650 2.058 3.579", "H -0.581 0.197 2.694", "H -0.887 -1.161 3.410", "H -1.914 3.689 2.022", "H -1.696 2.186 1.643"], "the products' complex": ["F 2.651 0.252 -1.862", "Si 0.943 0.191 -2.084", "O 0.808 1.846 -1.964", "Si 0.731 2.957 -0.794", "O 1.850 2.653 0.360", "Si 2.406 1.779 1.614", "O 1.389 1.962 2.883", "Si -0.106 1.623 3.441", "O -1.210 2.290 2.445", "Si -1.873 2.450 0.962", "O -0.745 2.945 -0.094", "O -2.468 1.015 0.488", "Si -2.781 -0.583 0.563", "O -1.900 -1.257 1.761", "Si -0.563 -1.396 2.676", "O -0.315 0.008 3.473", "O 0.728 -1.721 1.737", "Si 1.699 -1.090 0.579", "O 2.472 0.202 1.219", "O 0.743 -0.635 -0.651", "O -2.434 -1.266 -0.876", "F -0.756 0.045 -2.389", "O -0.906 -3.694 -1.171", "O 1.170 -0.564 -3.564", "O -0.058 -3.044 -3.768", "H 0.975 4.284 -1.360", "H 3.736 2.252 1.993", "H -0.259 2.168 4.788", "H -2.948 3.441 1.022", "H -4.196 -0.821 0.864", "H -0.741 -2.476 3.644", "H 2.686 -2.104 0.206", "H 2.105 -0.680 -3.790", "H -1.469 -2.926 -0.957", "H -1.784 -0.799 -1.459", "H -0.577 -3.494 -2.076", "H 0.386 -2.164 -3.740", "H 0.613 -3.649 -4.119"]}, "run_times": ["search by a learned potential (OrbMol-v2) plus a model of solvation (38 atoms): 1,276 s on 32 vCPUs (Intel Xeon).", "convergence of saddles, with the descents to their ends, by B3LYP-D4 in C-PCM water, in PySCF, 2 runs (38 atoms): 3,417 to 4,308 s each on 32 vCPUs (Intel Xeon).", "relaxation of the lowest candidates by B3LYP-D4 in C-PCM water, in PySCF, 4 runs (30 to 38 atoms): 1,478 to 2,463 s each on 32 vCPUs (AMD EPYC, Intel Xeon).", "vibrations by B3LYP-D4 in C-PCM water, in PySCF, 19 runs (28 to 38 atoms): 860 to 3,069 s each on 32 vCPUs (AMD EPYC, Intel Xeon).", "def2-TZVPD single points in PySCF, in four functionals in SMD water, and in ωB97M-V also in C-PCM and a vacuum, 5 runs (38 atoms): 954 to 1,510 s each on 32 vCPUs (AMD EPYC, Intel Xeon).", "search by a learned potential (OrbMol-v2) plus a model of solvation, 4 runs (10 to 30 atoms): 97 to 482 s each on 16 vCPUs (AMD EPYC, Intel Xeon).", "relaxation of the lowest candidates by B3LYP-D4 in C-PCM water, in PySCF (28 atoms): 139 s on 16 vCPUs (AMD EPYC).", "relaxation of the lowest candidates by B3LYP-D4 in C-PCM water, in PySCF, 2 runs (2 to 10 atoms): 12 to 149 s each on 4 vCPUs (AMD EPYC, Intel Xeon).", "vibrations by B3LYP-D4 in C-PCM water, in PySCF, 2 runs (2 to 10 atoms): 7 to 75 s each on 4 vCPUs (AMD EPYC, Intel Xeon).", "search by a learned potential (OrbMol-v2) plus a model of solvation (2 atoms): 11 s on 4 vCPUs (AMD EPYC).", "def2-TZVPD single points in PySCF, in four functionals in SMD water, and in ωB97M-V also in C-PCM and a vacuum, 2 runs (28 to 30 atoms): 976 to 1,196 s each on 16 vCPUs (AMD EPYC).", "def2-TZVPD single points in PySCF, in four functionals in SMD water, and in ωB97M-V also in C-PCM and a vacuum, 2 runs (2 to 10 atoms): 11 to 136 s each on 4 vCPUs (AMD EPYC, Intel Xeon)."]}